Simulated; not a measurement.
{"formula": "Ti4GeSi7", "space_group": "I2_12_12_1", "property": "surface energy and work function", "of": {"face": "(3 1 2)", "terminations": ["Ti2Si4, with Ti2GeSi3 at 0.58 Å beneath it as cut", "Ti2GeSi3, with Ti2Si4 at 0.58 Å beneath it as cut"]}, "method": {"name": "r²SCAN on a slab", "program": "dft", "known_error": "In our r²SCAN tests, work functions were 0.2 eV too low on average and up to 0.7 (37 faces of 16 crystals), and five elements' mean surface energies within 21% of measurement; compounds' are untested."}, "notes": ["The surface stress is rough: in our test on one face of a metal, it went from 0.8 to 1.9 N/m with the mesh and the thickness.", "The cut breaks 23.7 Ti–Si (2.54 to 2.81 Å), 10.2 Si–Si (2.51 to 2.82 Å), 8.1 Ti–Ti (3.21 to 3.22 Å), 3.4 Ge–Si (2.58 to 2.84 Å) and 3.4 Ti–Ge (2.56 to 2.79 Å) bonds per nm², for the two new faces together.", "The slab's two sides differ, so its energy and stress are their means, and any pair of numbers is in the order of the terminations.", "The slab is bare and stoichiometric. A learned potential (PET-OMat) chose its cut and starting positions, from which r²SCAN relaxed it, with its middle held. A reconstruction may have been missed, and no other thickness was tried."], "structure": {"cell": {"a": 8.28, "b": 8.553, "c": 9.618}, "sites": [["Ti", "4a", 0.2494, 0, 0.25], ["Ti", "4b", 0.25, 0.5006, 0], ["Ti", "4c", 0, 0.25, 0.3747], ["Ti", "4c", 0, 0.25, 0.8766], ["Ge", "4a", 0.5862, 0, 0.25], ["Si", "4a", 0.9164, 0, 0.25], ["Si", "8d", 0.0894, 0.0015, 0.0031], ["Si", "8d", 0.1624, 0.2509, 0.1257], ["Si", "8d", 0.1633, 0.2461, 0.6218]], "relaxed_in": "r²SCAN", "starting_structure": "an ordered model of a disordered alloy, made by putting other elements into a structure from the Materials Project or the Crystallography Open Database and relaxing it with the learned potential PET-OMat", "slab": {"atoms": 120, "thickness_A": 11.5, "surface_cell": {"a": 7.65, "b": 19.63, "gamma": 100.3}}}, "values": {"mean_surface_energy_J_per_m2": 1.76, "work_function_eV": [4.16, 4.15], "mean_tensile_surface_stress_averaged_over_directions_N_per_m": 1.1, "outer_atoms_move_out_from_slab_middle_A": [{"Si": -0.06, "Ti": -0.09}, {"Si": -0.05, "Ge": 0.14, "Ti": -0.08}]}, "ground_state": {"method": "r²SCAN", "program": "dft", "energy_above_hull_meV_per_atom": 45, "magnetic_order": "none"}, "run_times": {"this_property": ["The learned potential PET-OMat, first guess at the structure, which DFT may not use (24 atoms): 13 s on 4 vCPUs (AMD EPYC).", "The learned potential PET-OMat, screening and relaxations of candidate slabs, 4 runs: from 1.7 min (at most 112 atoms, 1 face) to 3.9 min (at most 112 atoms, 13 faces) on 16 vCPUs, summing to 10 min.", "r²SCAN relaxation in a fixed cell, 6 runs (cell with vacuum): from 65 s (48 atoms, 25 k-points, 6 steps) to 4.8 min (96 atoms, 15 k-points, 13 steps) on 16 vCPUs (AMD EPYC), summing to 17 min.", "r²SCAN single point, 11 runs: from 59 s (24 atoms, 704 k-points) to 4.4 min (120 atoms, 24 k-points, cell with vacuum) on 16 vCPUs (AMD EPYC), summing to 24 min.", "Together these used 14 vCPU-hours.", "These runs were for 6 cuts of its faces together."]}}